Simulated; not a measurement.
{"formula": "Sr2NiPt3Al4", "space_group": "P-4m2", "property": "surface energy and work function", "of": {"face": "(1 0 1)", "terminations": ["half a plane of Sr, with PtAl at 1.00 Å beneath it as cut", "half a plane of Sr, with NiAl at 1.00 Å beneath it as cut"]}, "method": {"name": "r²SCAN on a slab", "program": "dft", "known_error": "In our r²SCAN tests, work functions were 0.2 eV too low on average and up to 0.7 (37 faces of 16 crystals), and five elements' mean surface energies within 21% of measurement; compounds' are untested."}, "notes": ["The slab has no spin, so any moment that Ni would take up at the face is left out.", "The surface stress is rough: in our test on one face of a metal, it went from 0.8 to 1.9 N/m with the mesh and the thickness.", "The cut leaves half of one plane on each side, and a face that ends in a whole plane can have very different values.", "The cut breaks 16.6 Sr–Al (3.34 to 3.42 Å), 12.4 Sr–Pt (3.28 to 3.34 Å), 6.2 Pt–Al (2.47 to 2.56 Å), 4.1 Al–Al (3.08 Å), 4.1 Sr–Ni (3.28 Å) and 2.1 Ni–Al (2.47 Å) bonds per nm², for the two new faces together.", "The slab's two sides differ, so its energy and stress are their means, and any pair of numbers is in the order of the terminations.", "The slab is bare and stoichiometric. A learned potential (PET-OMat) chose its cut and starting positions, from which r²SCAN relaxed it, with its middle held. A reconstruction may have been missed, and no other thickness was tried.", "The values leave out spin–orbit coupling."], "structure": {"cell": {"a": 4.36, "c": 10.163}, "sites": [["Sr", "2g", 0, 0.5, 0.2412], ["Ni", "1a", 0, 0, 0], ["Pt", "1b", 0.5, 0.5, 0], ["Pt", "2g", 0, 0.5, 0.6318], ["Al", "1c", 0.5, 0.5, 0.5], ["Al", "1d", 0, 0, 0.5], ["Al", "2g", 0, 0.5, 0.8855]], "relaxed_in": "r²SCAN", "starting_structure": "a calculated one from the Alexandria database", "slab": {"atoms": 60, "thickness_A": 12.0, "surface_cell": {"a": 8.72, "b": 11.06, "gamma": 90.0}}}, "values": {"mean_surface_energy_J_per_m2": 1.19, "work_function_eV": [2.58, 2.52], "mean_tensile_surface_stress_averaged_over_directions_N_per_m": 0.9, "outer_atoms_move_out_from_slab_middle_A": [{"Sr": -0.1}, {"Sr": -0.12}]}, "ground_state": {"method": "r²SCAN", "program": "dft", "energy_above_hull_meV_per_atom": 52, "magnetic_order": "none"}, "notes_on_the_results": {"notes": ["Another cut of this face gives 1.2 J/m², as the mean of its two sides.", "Another cut of this face gives 1.17 J/m², as the mean of its two sides."]}, "run_times": {"this_property": ["The learned potential PET-OMat, first guess at the structure, which DFT may not use (10 atoms): 6 s on 4 vCPUs (Intel Xeon).", "The learned potential PET-OMat, screening and relaxations of candidate slabs, 3 runs (at most 112 atoms): from 24 s (1 face) to 3.9 min (13 faces) on 16 vCPUs (AMD EPYC), summing to 5.2 min.", "r²SCAN relaxation in a fixed cell, 6 runs (cell with vacuum): from 36 s (20 atoms, 81 k-points, 4 steps) to 3.5 min (60 atoms, 20 k-points, 5 steps) on 16 vCPUs, summing to 11 min.", "r²SCAN single point, 11 runs: from 15 s (10 atoms, 1,183 k-points) to 2.8 min (60 atoms, 35 k-points, cell with vacuum) on 16 vCPUs, summing to 13 min.", "Together these used 7.6 vCPU-hours.", "These runs were for 6 cuts of its faces together."]}}